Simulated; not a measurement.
{"material": "amorphous SiO₂/largely crystalline HfO₂ with an oxide layer of 75% Yb and 25% Ta", "family": "dipole layers between amorphous silica and largely crystalline hafnia", "design": {"dopant": "Yb", "codopant": "Ta", "share": 25}, "added_cations_1e14_per_cm2": {"Ta": 1.81, "Yb": 5.44}, "method": "Learned potentials made this structure. NEP89 quenched the two films, and PET-MAD relaxed them, and then, with every mass set to 25 u, melted the middle of the stack at 5000 K, held it at 3200 K for 4.5 ps, cooled it to 1400 K in 9 ps and then to 100 K, and relaxed it. r²SCAN in VASP at 420 eV (PAW, Γ point, dipole correction) then relaxed it for up to 12 steps, towards 0.12 eV/Å. Atoms tagged 0 stayed where the potentials put them, and those tagged 2 moved as one body. A threshold shift is the vacuum step of a blank, which is the same stack with a layer of HfO₂, less this stack's. The learned potential is poor for open 4f shells, so it melted Lu in place of Yb, and only the DFT relaxation tells the two apart. There Yb is trivalent, with its 4f electrons held in the core, so their levels are left out of the gap. Our DFT code has no PAW file of Eu, Gd or Yb with 4f in the core, so VASP calculated these cells. The undoped ones are our DFT code's.", "check_against_measurements": "This method missed its check: for six elements, differences between mean shifts were 0.32 V off, where 0.25 was allowed and predicting no change gives 0.44. That supports a large change's direction, and not its size. The other quantities are unchecked. No measured shift was compared for Yb.", "limits": "There is no silicon channel, gate metal or fixed charge, and the layer was put at the interface by hand. The potentials have no explicit long-range electrostatics. PET-MAD's energies favour large dipoles more than r²SCAN's do, so it probably exaggerates differences between layers. The slab's free faces can set its gap. The melt's height is fixed by an assumed volume for each oxide, which the added thickness mostly repeats.", "note": "This is one small glass. Its step scatters from glass to glass by 0.6 to 1.2 V, depending on the layer, so only the mean of many is a prediction. A state's shares are of its weight inside VASP's PAW spheres, and another division would give other shares.", "zero_of_the_shifts": "The blank only adds HfO₂ to HfO₂, which should shift nothing, yet its vacuum step lies 0.26 ± 0.05 V from that of the stack with no layer, for an unknown cause. So the zero of these shifts is unsure by about that much, and those from the blank were mostly more negative than the measured ones.", "threshold_shift_of_all_cells_V": {"mean": 0.003, "standard_error": 0.075, "cells": 128, "mean_from_the_stack_with_no_layer": 0.268}, "r2SCAN": {"vacuum_step_hafnia_less_silica_eV": -1.213, "slab_gap_eV": 3.657, "highest_filled_state_shares": {"O": 0.83, "Si": 0.01, "Hf": 0.0, "Yb": 0.16, "Ta": 0.0}, "lowest_empty_state_shares": {"O": 0.15, "Si": 0.01, "Hf": 0.16, "Yb": 0.02, "Ta": 0.66}, "threshold_shift_V": 0.439, "largest_force_left_eV_per_angstrom": 0.238, "dopants": {"Ta": {"effective_coordination_number": 5.47, "oxygen_bond_angstrom": 1.958, "share_of_its_oxygens_on_Si": 0.33, "share_of_its_oxygens_on_Hf": 0.58}, "Yb": {"effective_coordination_number": 4.81, "oxygen_bond_angstrom": 2.185, "share_of_its_oxygens_on_Si": 0.81, "share_of_its_oxygens_on_Hf": 0.15}}, "Si_O_Si_bridges": 37, "oxygens_on_one_Si": 22, "O_O_bonds": 0}, "structure_from_the_learned_potentials": {"cell_angstrom": [10.5, 10.5, 29.0], "elements": "O O O O O O Si O O O O Si O Si O O O O O O Si Si O O O Si O O Si Si O O Si O O O Si Si O O O Si O Si O Si O O O O O Si Si Si O O Si Si O Si O Si O Si O O O Si O O O Si O O O Hf O O O Hf Hf Hf O O O Hf Hf O O O O O O O O O O O Hf O O Hf O Hf O Hf O O Hf Hf O O Hf O O Hf Hf Hf O O O O O Hf Hf Hf O O O O O O Hf O O O Hf Hf O O Hf Hf O O O O O O Yb O Ta Yb O O O Yb O O Yb O O Ta Yb O Yb O", "tags": "1000110101101101010001000110101111010011010010111001100011011011001000101211222212112122121222211111122121122121211221122221211112122112111222121111111111111111111111", "positions_angstrom": [[4.454, 10.344, 16.002], [0.661, 9.747, 8.105], [6.392, 0.08, 5.84], [7.056, 6.276, 7.73], [8.347, 1.167, 12.028], [6.659, 4.433, 9.664], [3.548, 4.322, 8.352], [2.372, 9.106, 17.931], [1.014, 5.761, 5.482], [1.905, 9.248, 10.469], [7.018, 6.876, 13.373], [2.032, 4.522, 5.781], [0.017, 6.226, 12.512], [6.244, 8.954, 9.808], [0.21, 8.219, 5.987], [8.686, 2.036, 9.392], [8.786, 9.761, 6.83], [3.663, 5.416, 9.482], [6.623, 9.384, 8.254], [3.448, 2.837, 8.999], [7.683, 5.137, 8.661], [3.302, 10.091, 10.388], [4.848, 4.446, 7.383], [6.923, 8.059, 5.905], [3.56, 4.6, 5.129], [10.259, 6.501, 9.425], [5.862, 2.563, 11.414], [0.083, 6.417, 7.893], [0.485, 9.447, 9.712], [8.781, 2.547, 7.854], [6.531, 7.458, 10.369], [2.431, 7.017, 11.828], [5.682, 6.83, 14.186], [3.551, 0.71, 11.509], [0.452, 0.403, 5.727], [0.577, 5.523, 16.545], [10.4, 6.648, 6.283], [6.131, 1.59, 6.407], [0.898, 5.67, 10.155], [8.493, 9.154, 12.886], [1.228, 3.154, 5.332], [2.849, 7.662, 13.316], [7.602, 1.926, 6.967], [0.953, 1.858, 6.293], [10.134, 8.048, 9.963], [5.069, 4.354, 5.776], [8.77, 5.901, 9.711], [4.577, 9.019, 10.181], [7.797, 4.497, 12.076], [2.431, 1.623, 6.902], [10.278, 2.245, 7.347], [7.456, 2.807, 16.342], [9.42, 1.525, 10.776], [3.51, 1.493, 8.095], [5.62, 2.829, 5.456], [5.017, 1.381, 7.561], [7.456, 10.286, 12.29], [6.449, 4.037, 11.278], [8.871, 6.285, 5.797], [1.36, 5.706, 11.713], [10.168, 0.138, 10.386], [7.275, 6.494, 6.138], [5.141, 4.887, 11.798], [5.605, 9.249, 16.309], [2.263, 4.556, 7.393], [8.531, 4.134, 7.722], [7.038, 9.979, 10.739], [10.399, 9.663, 6.659], [6.222, 5.468, 5.383], [3.064, 0.186, 8.904], [9.437, 7.17, 14.87], [7.186, 9.444, 6.719], [0.174, 3.436, 18.871], [4.018, 10.111, 23.859], [2.126, 1.117, 18.087], [0.698, 5.329, 18.485], [9.255, 2.464, 21.857], [7.515, 7.671, 23.813], [7.52, 10.113, 23.861], [5.766, 3.712, 23.441], [5.978, 2.292, 19.682], [7.517, 1.053, 22.336], [6.193, 10.436, 13.26], [7.415, 9.071, 19.634], [4.016, 2.418, 23.808], [0.583, 10.058, 17.725], [4.021, 6.298, 22.335], [9.268, 10.434, 22.047], [4.049, 6.562, 20.183], [4.015, 4.861, 23.867], [0.442, 8.94, 19.573], [2.261, 2.458, 21.856], [0.521, 4.858, 23.871], [9.263, 7.712, 21.855], [5.77, 10.435, 22.044], [2.508, 4.269, 19.32], [3.816, 2.446, 13.791], [3.97, 1.528, 20.013], [2.072, 2.386, 19.673], [9.225, 6.108, 18.481], [8.264, 2.299, 15.067], [5.77, 8.963, 23.433], [5.763, 2.461, 21.853], [3.957, 5.3, 18.335], [7.516, 4.863, 23.871], [9.246, 2.331, 19.708], [5.428, 3.933, 18.776], [0.511, 2.416, 23.811], [9.265, 3.713, 23.445], [9.22, 7.782, 19.632], [5.769, 5.182, 22.051], [7.717, 3.694, 19.894], [7.518, 6.301, 22.341], [3.968, 9.177, 19.952], [9.525, 0.704, 18.465], [2.271, 8.96, 23.434], [0.521, 6.295, 22.338], [5.658, 7.845, 19.685], [5.346, 5.387, 14.781], [2.277, 7.707, 21.849], [7.51, 2.42, 23.814], [4.025, 7.669, 23.807], [9.269, 5.186, 22.059], [2.256, 7.95, 19.699], [4.017, 1.049, 22.333], [4.49, 3.706, 15.21], [0.56, 6.51, 20.203], [7.411, 6.607, 20.207], [0.494, 1.365, 20.341], [0.526, 7.666, 23.805], [9.065, 8.904, 17.794], [2.269, 5.18, 22.048], [9.268, 8.964, 23.439], [3.428, 4.362, 16.678], [7.614, 1.086, 20.207], [0.519, 10.107, 23.864], [7.346, 5.16, 18.574], [3.875, 10.43, 18.328], [5.761, 6.392, 18.206], [2.266, 10.432, 22.045], [0.516, 1.048, 22.338], [2.267, 3.712, 23.441], [2.205, 4.426, 12.099], [5.77, 7.71, 21.849], [7.146, 9.896, 16.406], [5.817, 0.623, 18.501], [2.057, 6.755, 14.389], [10.333, 4.272, 14.253], [4.513, 6.643, 10.894], [5.852, 2.633, 16.031], [7.762, 10.419, 18.279], [4.203, 0.297, 13.747], [10.265, 2.628, 11.527], [4.455, 7.25, 13.165], [7.722, 4.349, 16.81], [8.434, 6.932, 11.978], [2.334, 6.577, 18.232], [7.688, 2.017, 17.802], [8.988, 3.106, 13.218], [2.823, 9.227, 13.47], [0.112, 9.986, 15.857], [0.316, 5.947, 14.769], [3.748, 2.991, 11.688], [5.693, 7.99, 15.329], [8.895, 9.139, 15.123], [5.23, 8.798, 17.822]]}, "structure_after_r2SCAN": {"cell_angstrom": [10.5, 10.5, 29.0], "elements": "O O O O O O Si O O O O Si O Si O O O O O O Si Si O O O Si O O Si Si O O Si O O O Si Si O O O Si O Si O Si O O O O O Si Si Si O O Si Si O Si O Si O Si O O O Si O O O Si O O O Hf O O O Hf Hf Hf O O O Hf Hf O O O O O O O O O O O Hf O O Hf O Hf O Hf O O Hf Hf O O Hf O O Hf Hf Hf O O O O O Hf Hf Hf O O O O O O Hf O O O Hf Hf O O Hf Hf O O O O O O Yb O Ta Yb O O O Yb O O Yb O O Ta Yb O Yb O", "tags": "1000110101101101010001000110101111010011010010111001100011011011001000101211222212112122121222211111122121122121211221122221211112122112111222121111111111111111111111", "positions_angstrom": [[4.37, 10.075, 15.789], [0.661, 9.747, 8.105], [6.392, 0.08, 5.84], [7.056, 6.276, 7.73], [8.322, 1.076, 11.973], [6.654, 4.457, 9.69], [3.548, 4.322, 8.352], [2.277, 8.827, 17.681], [1.014, 5.761, 5.482], [1.883, 9.178, 10.429], [6.722, 6.674, 12.789], [2.032, 4.522, 5.781], [0.087, 6.053, 12.358], [6.202, 8.886, 9.75], [0.21, 8.219, 5.987], [8.69, 2.023, 9.387], [8.786, 9.761, 6.83], [3.727, 5.364, 9.531], [6.623, 9.384, 8.254], [3.448, 2.837, 8.999], [7.683, 5.137, 8.661], [3.296, 9.972, 10.328], [4.848, 4.446, 7.383], [6.923, 8.059, 5.905], [3.56, 4.6, 5.129], [10.281, 6.406, 9.423], [5.806, 2.332, 11.08], [0.083, 6.417, 7.893], [0.465, 9.366, 9.688], [8.781, 2.547, 7.854], [6.561, 7.391, 10.201], [2.494, 6.89, 11.72], [5.729, 6.702, 14.014], [3.554, 0.571, 11.463], [0.452, 0.403, 5.727], [0.272, 5.717, 16.378], [10.4, 6.648, 6.283], [6.131, 1.59, 6.407], [0.954, 5.531, 10.037], [8.375, 9.067, 12.821], [1.228, 3.154, 5.332], [2.771, 7.572, 13.216], [7.602, 1.926, 6.967], [0.953, 1.858, 6.293], [10.16, 7.947, 9.988], [5.069, 4.354, 5.776], [8.795, 5.831, 9.734], [4.548, 8.902, 10.125], [7.791, 4.074, 12.093], [2.431, 1.623, 6.902], [10.278, 2.245, 7.347], [7.421, 2.562, 16.164], [9.408, 1.418, 10.728], [3.51, 1.493, 8.095], [5.62, 2.829, 5.456], [5.017, 1.381, 7.561], [7.371, 10.248, 12.234], [6.464, 3.776, 11.221], [8.871, 6.285, 5.797], [1.459, 5.57, 11.574], [10.058, -0.007, 10.342], [7.275, 6.494, 6.138], [5.145, 4.575, 11.862], [5.618, 9.092, 16.074], [2.263, 4.556, 7.393], [8.531, 4.134, 7.722], [6.952, 9.915, 10.712], [10.399, 9.663, 6.659], [6.222, 5.468, 5.383], [3.064, 0.186, 8.904], [9.125, 6.919, 14.293], [7.186, 9.444, 6.719], [0.038, 3.188, 18.572], [3.897, 9.845, 23.571], [2.003, 0.816, 17.834], [0.56, 5.092, 18.219], [9.134, 2.198, 21.569], [7.393, 7.405, 23.525], [7.399, 9.848, 23.574], [5.644, 3.446, 23.153], [5.866, 2.038, 19.42], [7.396, 0.788, 22.048], [6.137, 10.398, 13.231], [7.298, 8.788, 19.449], [3.895, 2.152, 23.52], [0.485, 9.769, 17.497], [3.9, 6.032, 22.048], [9.146, 10.168, 21.76], [3.926, 6.286, 19.917], [3.894, 4.595, 23.579], [0.318, 8.62, 19.268], [2.14, 2.192, 21.568], [0.4, 4.592, 23.583], [9.141, 7.446, 21.568], [5.648, 10.169, 21.756], [2.38, 3.968, 18.974], [3.812, 2.348, 13.586], [3.833, 1.26, 19.741], [1.948, 2.108, 19.39], [9.075, 5.815, 18.324], [8.359, 2.008, 15.006], [5.649, 8.697, 23.146], [5.642, 2.196, 21.565], [3.847, 5.024, 18.06], [7.394, 4.597, 23.583], [9.135, 2.092, 19.425], [5.305, 3.668, 18.532], [0.39, 2.15, 23.524], [9.143, 3.447, 23.158], [9.079, 7.506, 19.375], [5.648, 4.916, 21.764], [7.583, 3.419, 19.674], [7.396, 6.035, 22.053], [3.876, 8.884, 19.657], [9.418, 0.452, 18.178], [2.15, 8.694, 23.146], [0.4, 6.029, 22.051], [5.546, 7.567, 19.418], [5.519, 5.333, 14.789], [2.156, 7.441, 21.561], [7.389, 2.154, 23.526], [3.903, 7.403, 23.519], [9.148, 4.92, 21.771], [2.162, 7.658, 19.418], [3.896, 0.783, 22.046], [4.569, 3.624, 14.9], [0.469, 6.219, 19.93], [7.265, 6.332, 19.956], [0.364, 1.107, 20.057], [0.405, 7.4, 23.518], [8.875, 8.616, 17.552], [2.148, 4.914, 21.761], [9.147, 8.699, 23.151], [3.424, 4.133, 16.354], [7.515, 0.821, 19.948], [0.398, 9.841, 23.577], [7.206, 4.884, 18.368], [3.764, 10.149, 18.062], [5.634, 6.118, 17.96], [2.144, 10.166, 21.757], [0.395, 0.782, 22.05], [2.146, 3.446, 23.154], [2.252, 4.285, 12.01], [5.649, 7.445, 21.561], [7.069, 9.882, 16.22], [5.685, 0.359, 18.292], [1.919, 6.708, 14.282], [10.479, 4.097, 14.208], [4.756, 6.45, 10.988], [5.846, 2.443, 15.715], [7.641, 10.174, 18.112], [4.113, 0.232, 13.603], [10.358, 2.416, 11.504], [4.355, 7.12, 13.24], [7.696, 4.099, 16.634], [8.546, 6.995, 12.004], [2.236, 6.287, 17.97], [7.533, 1.792, 17.653], [9.115, 2.882, 13.196], [2.752, 9.138, 13.315], [0.018, 9.562, 15.652], [0.193, 5.858, 14.534], [3.734, 2.839, 11.467], [6.099, 7.923, 15.049], [8.712, 8.875, 15.021], [5.217, 8.537, 17.543]]}, "run_times": ["melt and quench of 2 cells with the learned potential PET-MAD, 64 runs (166 atoms): 2,061 to 5,567 s each on 4 vCPUs (AMD EPYC, Intel Xeon).", "r²SCAN relaxation in VASP, 128 runs (166 atoms): 935 to 7,889 s each on 16 vCPUs (AMD EPYC, Intel Xeon).", "HSE06 single point in VASP, 4 runs (166 atoms): 1,552 to 1,945 s each on 16 vCPUs (AMD EPYC)."]}